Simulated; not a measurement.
{"subject": "A step of wet etching: the Si–O bond of Si(OH)₃–OSiH₃, attacked in water by NH₂O⁻, with 3 further water molecules", "context": "The cluster is a free molecule that stands for one site of SiO₂, with no lattice to hold it. The etchant is met in alkalis with hydroxylamine. Clusters and etchants are crossed systematically, so this needn't be a workable etch, and one step's rate isn't a film's etch rate.", "cluster_smiles": "O[Si:1](O)(O)[O:2][SiH3]", "etchant_smiles": "[O-:3]N", "numbered_atoms": "1 is the centre, 2 leaves it, and 3 or an atom like it attacks. Protons on N, O, S and halogens are free to move, so the names are of the starting forms.", "total_charge": -1, "method": {"search": "A learned potential (OrbMol-v2), with a correction for the solvent that we fitted to DFT, searched at random for the complexes, intermediates and saddles, with protons passing directly or by way of the other molecules. It kept only paths on which the named etchant breaks the named bond, though a water may bind the centre too, and which leave the cluster's other bonds whole. So an attack by another of the molecules, on another bond or on a capping group may be faster. Most of that search ran on a quicker network that we taught to copy the potential, which then refined the lowest. All structures are closed shells, so no path by way of radicals, or of the solid's own electrons and holes, was searched.", "structures_and_vibrations": "B3LYP-D4 in PySCF, in a C-PCM continuum of water with SMD's radii (but at least 2 Å for metals), then converged the lowest candidates, followed each saddle downhill to both its ends by relaxations in short steps, and gave the vibrations, by differences of its forces. Its basis is def2-SVP on H to F, and def2-TZVP on heavier atoms without the main groups' f functions, with diffuse functions on N, chalcogens and halogens. Every structure, vibration and energy here is from DFT or beyond. ", "energies": "Final energies are single points by PySCF, in the def2-TZVPD basis with density fitting, in SMD's continuum of water at 25 °C, with SMD18's radii for Br and I and at least 2 Å for each metal. Elements past Kr have def2's scalar-relativistic core potentials, and there is no other relativity, no spin–orbit coupling and no counterpoise correction. The second continuum is C-PCM, with 1.2 times the van der Waals radii (1.32 Å for H, and at least 2.4 Å for metals) and no surface tensions. The values in a vacuum are on the same structures. There most ions with two or more negative charges don't bind their last electrons, which only the basis holds in. CCSD(T) is a composite estimate of its basis limit in a vacuum, with ωB97M-V's solvation energy added: Hartree–Fock in quadruple zeta, MP2's correlation extrapolated from triple and quadruple zeta (both by PySCF), and Psi4's DLPNO-CCSD(T) less its local MP2 in triple zeta, with its normal cut-offs, but for a tight one on pairs and looser ones on triples. The bases are jun-cc-pV(n+d)Z for H, B to F and Al to Cl, cc-pwCVnZ for the d block, and aug-cc-pwCVnZ less its highest diffuse shell for the heavier p block, with core potentials from Cu on. The d block's outer cores and the heavier p block's d shells are correlated, and other cores are frozen. On 14 small reactions of ours, the local approximation was 0.014 eV (0.6% of their mean size) from canonical CCSD(T) on average, and at most 0.04 eV (3%), and bound every complex a little too weakly.", "charges_and_bond_orders": "Charges, Wiberg's bond orders (both in intrinsic atomic orbitals) and frontier levels are ωB97M-V's in SMD. Atoms are numbered by their lines in that point's own structure, and angles are in degrees.", "free_energies": "A free energy adds to each method's energy the zero-point and thermal terms of a rigid rotor and harmonic oscillator, with Grimme's free-rotor entropy for soft modes, at 1 mol/L. Each state is the lowest arrangement that was found for it, with no symmetry number or entropy of conformers, so values are for one bond. Changes of conformer and of hydrogen bonds, the moves of protons away from an intermediate's centre or within the reactants' and products' complexes, and a metal's uptake of water are all taken to be fast.", "barriers_and_rates": "The barrier is the largest rise in free energy along the path, from the separate reactants, their complex, or any intermediate that is reached before that rise's top. B3LYP-D4, with estimated thermal terms, judges which minima off the path are so reached. But where such a minimum seemed deep enough to raise the barrier, and its way in lay within about 30 kJ/mol of that top, ωB97M-V at 25 °C settles it for all methods. Every method's barrier is along the path that is lowest by ωB97M-V, which needn't be its own lowest. Rates are Eyring's, with no tunnelling or recrossing. The continuum is that of pure water at 25 °C at every temperature, which is a rough stand-in for a hot or concentrated bath, and its own entropy is counted in the energy. Bringing molecules together costs a gas's entropy here, so a barrier from the separate reactants probably grows too fast with temperature, by roughly 15 kJ/mol in 100 K, and these rates give no reliable activation energy."}, "known_errors": "These calculations missed their check against measurements, in every method. On 31 measured rates of molecules in water, ωB97M-V's barriers are 13 kJ/mol (17%) off on average, which is over a hundredfold in rate. It orders 49 of 53 clearly different pairs of molecules' rates rightly, but its differences are about as far off as the measured ones are large. Against 19 etch rates of Si, Ge and their compounds, each taken as one site's barrier, it's 27 kJ/mol (30%) off, and orders only 16 of 21 clear pairs rightly, so it doesn't predict selectivities. Its 22 activation energies are 30 kJ/mol (51%) too low on average. No molecule tested an oxidation, fluoride's attack on Si, or any bond of Si or Ge but Si–O, and nothing tested HfO₂, ZrO₂, a low-k film or any III–V compound but AlN. For Si–O bonds, ωB97M-V's barriers are 13 kJ/mol (19%) too high on average for four methylsiloxanes with H₃O⁺ and OH⁻, but 30 (30%) too low against six etch rates of silica. In our own tests, three new searches in place of the one, with an earlier and less thorough way of following them up, moved 102 barriers by 4 kJ/mol (6%) on average, 13 of them by over 10, and by at most 26. Converging and vibrating the structures again in a triple-zeta basis on every atom moved 21 smaller cases' barriers by 1.2 kJ/mol (1.4%) on average, and by at most 4. The forces leave out the grid's response. Adding it, on a finer grid, moved 34 structures' free energies by 0.3 kJ/mol on average (0.4% of a typical barrier), and by at most 3.", "separate_reactants": {"about": "The zero of every level is the cluster alone at 1 mol/L, and the etchant together with its waters at 1 mol/L, each in the continuum. The etchant's waters are arranged as in a further search, for forms with fewer hydrogen bonds, whose softer vibrations lower the free energy. ", "cluster": {"centre": "Si2", "centre's_charge": 1.97, "centre's_neighbours": [{"atoms": "Si2–O5", "group": "O(Si), which leaves", "length_ang": 1.618, "bond_order": 0.72, "charge": -1.03, "hydrogen_bonds_accepted": 0}, {"atoms": "Si2–O1", "group": "OH", "length_ang": 1.633, "bond_order": 0.75, "charge": -0.91, "hydrogen_bonds_accepted": 0, "angle_from_the_leaving_atom": 112}, {"atoms": "Si2–O3", "group": "OH", "length_ang": 1.638, "bond_order": 0.75, "charge": -0.92, "hydrogen_bonds_accepted": 0, "angle_from_the_leaving_atom": 105}, {"atoms": "Si2–O4", "group": "OH", "length_ang": 1.633, "bond_order": 0.75, "charge": -0.91, "hydrogen_bonds_accepted": 0, "angle_from_the_leaving_atom": 112}], "highest_filled_eV": -11.136, "lowest_empty_eV": 0.59}, "etchant_with_its_waters": {"molecules": "H₂NO⁻ + 3 H₂O", "highest_filled_eV": -8.154, "imaginary_modes_counted_as_real_per_cm": ["20i"]}}, "mechanism": "associative: the centre takes a new group, and the bond breaks afterwards", "lowest_path_found": [{"point": "the reactants' complex", "molecules": "Si₂H₅O₄⁻ + H₃NO + 3 H₂O", "free_energy_at_25_C_kJ_per_mol": {"ωB97M-V": -23.4, "PBE0-D3(BJ)": -28.1, "r²SCAN-D4": -28.5, "LC-ωPBE-D3(BJ)": -21.7, "CCSD(T)": -21.2, "ωB97M-V in C-PCM": -30.2}, "energy_without_thermal_terms_by_ωB97M-V_kJ_per_mol": -100.3, "centre": "Si2", "centre's_charge": 1.87, "centre's_neighbours": [{"atoms": "Si2–O5", "group": "O(Si), which leaves", "length_ang": 1.653, "bond_order": 0.67, "charge": -1.03, "hydrogen_bonds_accepted": 0}, {"atoms": "Si2–O1", "group": "O", "length_ang": 1.599, "bond_order": 0.89, "charge": -1.04, "hydrogen_bonds_accepted": 3, "angle_from_the_leaving_atom": 112}, {"atoms": "Si2–O3", "group": "OH", "length_ang": 1.652, "bond_order": 0.73, "charge": -0.97, "hydrogen_bonds_accepted": 0, "angle_from_the_leaving_atom": 108}, {"atoms": "Si2–O4", "group": "OH", "length_ang": 1.647, "bond_order": 0.74, "charge": -0.95, "hydrogen_bonds_accepted": 0, "angle_from_the_leaving_atom": 102}]}, {"point": "saddle 1", "what": "Between the two ends of its descents, Si2–O7 forms.", "unstable_mode_per_cm": "142i", "that_mode_mostly_changes": ["Si2–O7"], "free_energy_at_25_C_kJ_per_mol": {"ωB97M-V": 16.8, "PBE0-D3(BJ)": 17.8, "r²SCAN-D4": 11.7, "LC-ωPBE-D3(BJ)": 23.2, "CCSD(T)": 21.0, "ωB97M-V in C-PCM": 14.3}, "energy_without_thermal_terms_by_ωB97M-V_kJ_per_mol": -66.6, "centre": "Si2", "centre's_charge": 1.87, "centre's_neighbours": [{"atoms": "Si2–O5", "group": "O(Si), which leaves", "length_ang": 1.683, "bond_order": 0.62, "charge": -1.04, "hydrogen_bonds_accepted": 0}, {"atoms": "Si2–O1", "group": "OH", "length_ang": 1.665, "bond_order": 0.71, "charge": -0.93, "hydrogen_bonds_accepted": 0, "angle_from_the_leaving_atom": 97}, {"atoms": "Si2–O3", "group": "OH", "length_ang": 1.655, "bond_order": 0.72, "charge": -0.93, "hydrogen_bonds_accepted": 0, "angle_from_the_leaving_atom": 97}, {"atoms": "Si2–O4", "group": "OH", "length_ang": 1.646, "bond_order": 0.76, "charge": -0.96, "hydrogen_bonds_accepted": 0, "angle_from_the_leaving_atom": 99}, {"atoms": "Si2–O7", "group": "O(N)", "length_ang": 2.29, "bond_order": 0.24, "charge": -0.63, "hydrogen_bonds_accepted": 2, "angle_from_the_leaving_atom": 177}]}, {"point": "intermediate 1", "what": "an adduct", "molecules": "Si₂H₈NO₅⁻ + 3 H₂O", "free_energy_at_25_C_kJ_per_mol": {"ωB97M-V": 3.7, "PBE0-D3(BJ)": 10.2, "r²SCAN-D4": 5.1, "LC-ωPBE-D3(BJ)": 11.0, "CCSD(T)": 6.0, "ωB97M-V in C-PCM": 0.5}, "energy_without_thermal_terms_by_ωB97M-V_kJ_per_mol": -87.4, "centre": "Si2", "centre's_charge": 1.85, "centre's_neighbours": [{"atoms": "Si2–O5", "group": "O(Si), which leaves", "length_ang": 1.742, "bond_order": 0.56, "charge": -1.04, "hydrogen_bonds_accepted": 0}, {"atoms": "Si2–O1", "group": "OH", "length_ang": 1.701, "bond_order": 0.65, "charge": -0.9, "hydrogen_bonds_accepted": 1, "angle_from_the_leaving_atom": 93}, {"atoms": "Si2–O3", "group": "OH", "length_ang": 1.7, "bond_order": 0.65, "charge": -0.88, "hydrogen_bonds_accepted": 1, "angle_from_the_leaving_atom": 89}, {"atoms": "Si2–O4", "group": "OH", "length_ang": 1.68, "bond_order": 0.71, "charge": -0.93, "hydrogen_bonds_accepted": 0, "angle_from_the_leaving_atom": 92}, {"atoms": "Si2–O7", "group": "O(N)", "length_ang": 1.819, "bond_order": 0.5, "charge": -0.65, "hydrogen_bonds_accepted": 1, "angle_from_the_leaving_atom": 175}]}, {"point": "saddle 2", "what": "Between the two ends of its descents, Si2–O5 breaks.", "unstable_mode_per_cm": "172i", "that_mode_mostly_changes": ["Si2–O5"], "free_energy_at_25_C_kJ_per_mol": {"ωB97M-V": 32.6, "PBE0-D3(BJ)": 38.3, "r²SCAN-D4": 31.8, "LC-ωPBE-D3(BJ)": 41.0, "CCSD(T)": 38.5, "ωB97M-V in C-PCM": 28.8}, "energy_without_thermal_terms_by_ωB97M-V_kJ_per_mol": -47.8, "centre": "Si2", "centre's_charge": 1.88, "centre's_neighbours": [{"atoms": "Si2–O5", "group": "O(Si), which leaves", "length_ang": 2.321, "bond_order": 0.22, "charge": -1.06, "hydrogen_bonds_accepted": 1}, {"atoms": "Si2–O1", "group": "OH", "length_ang": 1.642, "bond_order": 0.75, "charge": -0.93, "hydrogen_bonds_accepted": 0, "angle_from_the_leaving_atom": 85}, {"atoms": "Si2–O3", "group": "OH", "length_ang": 1.655, "bond_order": 0.72, "charge": -0.91, "hydrogen_bonds_accepted": 0, "angle_from_the_leaving_atom": 82}, {"atoms": "Si2–O4", "group": "OH", "length_ang": 1.653, "bond_order": 0.73, "charge": -0.91, "hydrogen_bonds_accepted": 0, "angle_from_the_leaving_atom": 82}, {"atoms": "Si2–O7", "group": "O(N)", "length_ang": 1.701, "bond_order": 0.61, "charge": -0.68, "hydrogen_bonds_accepted": 0, "angle_from_the_leaving_atom": 174}]}, {"point": "the products' complex", "molecules": "SiH₅NO₄ + SiH₃O⁻ + 3 H₂O", "free_energy_at_25_C_kJ_per_mol": {"ωB97M-V": -3.3, "PBE0-D3(BJ)": -9.2, "r²SCAN-D4": -14.5, "LC-ωPBE-D3(BJ)": 2.4, "CCSD(T)": 1.1, "ωB97M-V in C-PCM": -11.0}, "energy_without_thermal_terms_by_ωB97M-V_kJ_per_mol": -84.5, "centre": "Si2", "centre's_charge": 1.93, "centre's_neighbours": [{"atoms": "Si2–O5", "group": "O(Si), which leaves", "length_ang": 3.668, "bond_order": 0, "charge": -1.03, "hydrogen_bonds_accepted": 3}, {"atoms": "Si2–O1", "group": "OH", "length_ang": 1.615, "bond_order": 0.81, "charge": -0.96, "hydrogen_bonds_accepted": 0}, {"atoms": "Si2–O3", "group": "OH", "length_ang": 1.624, "bond_order": 0.78, "charge": -0.95, "hydrogen_bonds_accepted": 0}, {"atoms": "Si2–O4", "group": "OH", "length_ang": 1.641, "bond_order": 0.73, "charge": -0.92, "hydrogen_bonds_accepted": 0}, {"atoms": "Si2–O7", "group": "O(N)", "length_ang": 1.671, "bond_order": 0.65, "charge": -0.67, "hydrogen_bonds_accepted": 0}]}], "barrier": {"at_25_C_kJ_per_mol": {"ωB97M-V": 56.0, "PBE0-D3(BJ)": 66.4, "r²SCAN-D4": 60.3, "LC-ωPBE-D3(BJ)": 62.8, "CCSD(T)": 59.8, "ωB97M-V in C-PCM": 58.9}, "range_over_the_methods_kJ_per_mol": 10.4, "that_range_as_percent_of_ωB97M-V's_barrier": 19, "by_ωB97M-V_it_runs": "from the reactants' complex to saddle 2", "its_parts_by_ωB97M-V_kJ_per_mol": {"energy_in_a_vacuum": 48.3, "the_continuum": 4.2, "zero_point_energy": -2.3, "thermal_enthalpy": -2.3, "minus_T_times_entropy": 8.2}, "the_same_rise_by_the_structures'_B3LYP-D4_kJ_per_mol": 79.4}, "rates": [{"celsius": 25, "barrier_by_ωB97M-V_kJ_per_mol": 56.0, "log10_of_the_rate_per_second_with_1_mol_per_L_of_etchant": {"ωB97M-V": 3.0, "PBE0-D3(BJ)": 1.2, "r²SCAN-D4": 2.2, "LC-ωPBE-D3(BJ)": 1.8, "CCSD(T)": 2.3, "ωB97M-V in C-PCM": 2.5}, "log10_of_the_dilute_rate_constant_from_the_separate_reactants_by_ωB97M-V_L_per_mol_s": 7.1}, {"celsius": 80, "barrier_by_ωB97M-V_kJ_per_mol": 57.0, "log10_of_the_rate_per_second_with_1_mol_per_L_of_etchant": {"ωB97M-V": 4.4, "PBE0-D3(BJ)": 2.9, "r²SCAN-D4": 3.8, "LC-ωPBE-D3(BJ)": 3.4, "CCSD(T)": 3.9, "ωB97M-V in C-PCM": 4.0}}], "net_reaction": {"about": "That bond's reaction with the neutral reagent, between separate molecules in the continuum with no explicit water, each at 1 mol/L but for water, which is pure. Against eight measured equilibria, ωB97M-V's net reactions are 28 kJ/mol (109%) too favourable for the four in which HF replaces a borate's OH, and 6 (47%) off on average for the rest.", "smiles": "NO + O[Si](O)(O)O[SiH3] >> NO[Si](O)(O)O + O[SiH3]", "free_energy_at_25_C_kJ_per_mol": {"ωB97M-V": 18.7, "PBE0-D3(BJ)": 20.6, "r²SCAN-D4": 17.8, "LC-ωPBE-D3(BJ)": 22.3, "CCSD(T)": 19.9, "ωB97M-V in C-PCM": 22.3}, "energy_without_thermal_terms_by_ωB97M-V_kJ_per_mol": 20.7}, "starts_in_the_search": 9174, "series": ["Si–OSiH₃, with OH or F on the centre, in which what changes is the number of F groups on the centre", "Si–OSiH₃, with OH or OSiH₃ on the centre, in which what changes is the number of OSiH₃ groups on the centre", "Si(OH)₂–OSiH₃, with OH or O⁻ on the centre, in which what changes is the number of O⁻ groups on the centre", "Si(OH)₃ bound to another Si through O, in which what changes is the group that leaves", "Si–OSiH₃, with OH or CH₃ on the centre, in which what changes is the number of CH₃ groups on the centre", "Si–OSiH₃, with OH or H on the centre, in which what changes is the number of H groups on the centre", "Si–OSiH₃, with OH or NH₂ on the centre, in which what changes is the number of NH₂ groups on the centre", "Si(OH)₃ bound to SiH₃ through a bridge, in which what changes is the bridge", "Si(OH)₃–OSiH₃ with each etchant"], "structures_ang": {"the separate cluster": ["O -1.291 1.929 0.038", "Si -0.788 0.436 0.470", "O 0.247 0.451 1.739", "O -2.203 -0.311 0.795", "O 0.019 -0.307 -0.720", "Si 1.414 -0.958 -1.309", "H -0.630 2.605 -0.171", "H -0.037 0.858 2.571", "H -2.192 -1.245 1.052", "H 2.207 0.100 -1.977", "H 2.203 -1.549 -0.201", "H 1.050 -2.008 -2.287"], "the reactants' complex": ["O -0.552 -0.201 -0.381", "Si 0.482 0.992 -0.131", "O 1.287 0.774 1.296", "O -0.187 2.497 -0.134", "O 1.607 1.107 -1.337", "Si 2.785 0.258 -2.097", "O -0.222 -2.275 1.187", "N 0.737 -1.788 2.127", "O -3.066 0.151 0.307", "O -0.498 -1.454 -2.722", "O -2.536 2.636 1.282", "H -0.369 -1.499 0.560", "H 1.158 -0.143 1.685", "H -2.828 1.723 1.022", "H 2.766 -1.167 -1.681", "H 4.110 0.837 -1.762", "H 2.581 0.342 -3.563", "H 1.522 -2.446 2.102", "H 0.311 -1.890 3.053", "H -2.109 -0.016 0.036", "H 0.185 -2.134 -2.631", "H -1.003 2.610 0.412", "H -0.504 -0.981 -1.839", "H -3.263 -0.528 0.969", "H -2.396 2.593 2.240"], "saddle 1": ["O 1.320 -0.634 -1.465", "Si 1.352 0.568 -0.313", "O 0.904 0.157 1.226", "O 1.187 2.128 -0.812", "O 3.016 0.552 -0.064", "Si 4.045 0.436 1.197", "O -0.898 0.536 -0.742", "N -1.307 1.721 -1.421", "O -1.894 0.273 1.668", "O -2.323 -1.562 -1.387", "O -2.951 -2.323 1.163", "H 0.418 -0.758 -1.796", "H -0.047 0.152 1.460", "H 0.252 2.298 -1.138", "H 5.428 0.599 0.681", "H 3.950 -0.887 1.869", "H 3.796 1.493 2.214", "H -2.139 2.083 -0.944", "H -1.615 1.452 -2.362", "H -2.280 -0.629 1.656", "H -1.651 0.432 0.708", "H -1.752 -0.752 -1.175", "H -1.747 -2.156 -1.891", "H -2.352 -3.028 1.449", "H -2.713 -2.151 0.216"], "intermediate 1": ["O -0.858 -0.805 0.778", "Si -0.387 0.649 0.032", "O 1.126 0.679 -0.742", "O -1.501 1.907 0.026", "O 0.373 1.242 1.484", "Si 0.158 2.534 2.444", "O -1.031 0.022 -1.549", "N -2.440 0.156 -1.742", "O -0.005 -2.313 -2.490", "O 0.911 -2.894 0.154", "O 3.026 -1.031 0.231", "H -0.708 -0.771 1.735", "H -2.868 -0.731 -1.451", "H -2.198 1.692 -0.631", "H 1.182 2.489 3.522", "H -1.180 2.552 3.098", "H 0.325 3.825 1.720", "H -2.571 0.208 -2.756", "H 1.067 0.428 -1.676", "H -0.400 -1.454 -2.192", "H 0.382 -2.666 -1.662", "H 1.739 -2.367 0.209", "H 0.222 -2.236 0.399", "H 3.254 -0.771 1.136", "H 2.384 -0.343 -0.077"], "saddle 2": ["O 1.377 -0.449 -0.478", "Si 0.782 -0.239 1.039", "O -0.461 0.839 1.221", "O 0.991 -1.467 2.126", "O -0.954 -1.601 0.320", "Si -2.274 -2.211 1.021", "O 2.029 0.696 1.722", "N 2.256 1.967 1.104", "O -0.677 -1.219 -2.191", "O 0.989 2.857 -1.216", "O -1.213 1.544 -2.323", "H 0.769 -0.760 -1.180", "H -1.285 0.524 0.822", "H 0.437 -2.234 1.923", "H -1.945 -3.080 2.194", "H -3.071 -3.050 0.076", "H -3.201 -1.154 1.536", "H 3.266 2.002 0.936", "H 2.077 2.661 1.837", "H -0.914 -1.488 -1.240", "H -0.650 -2.030 -2.719", "H 1.418 2.474 -0.397", "H 1.700 2.887 -1.874", "H -1.030 0.583 -2.348", "H -0.417 1.948 -1.910"], "the products' complex": ["O -0.822 -0.983 0.556", "Si -2.070 -0.388 -0.279", "O -1.966 1.210 -0.551", "O -3.527 -0.604 0.444", "O 0.988 0.502 1.540", "Si 1.103 0.880 3.105", "O -2.234 -1.263 -1.693", "N -1.074 -1.278 -2.546", "O 0.503 2.163 -0.474", "O 2.754 -0.708 0.001", "O 1.363 0.190 -2.243", "H -0.114 -0.373 0.987", "H -1.058 1.637 -0.538", "H -3.818 -1.509 0.630", "H 1.104 2.357 3.337", "H 2.356 0.355 3.731", "H -0.033 0.327 3.907", "H -0.818 -2.268 -2.621", "H -1.434 -1.017 -3.469", "H 0.860 1.601 -1.202", "H 0.745 1.639 0.344", "H 2.119 -0.275 0.649", "H 2.687 -1.657 0.178", "H 1.874 -0.226 -1.509", "H 0.512 -0.313 -2.283"]}, "run_times": ["search by a learned potential (OrbMol-v2) plus a model of solvation (25 atoms): 617 s on 32 vCPUs (AMD EPYC).", "convergence of saddles, with the descents to their ends, by B3LYP-D4 in C-PCM water, in PySCF, 2 runs (25 atoms): 574 to 700 s each on 8 vCPUs (AMD EPYC).", "relaxation of the lowest candidates by B3LYP-D4 in C-PCM water, in PySCF, 3 runs (25 atoms): 233 to 503 s each on 8 vCPUs (AMD EPYC).", "vibrations by B3LYP-D4 in C-PCM water, in PySCF, 5 runs (25 atoms): 488 to 1,174 s each on 16 vCPUs (AMD EPYC, Intel Xeon).", "search by a learned potential (OrbMol-v2) plus a model of solvation, 3 runs (11 to 13 atoms): 74 to 217 s each on 16 vCPUs (AMD EPYC).", "relaxation of the lowest candidates by B3LYP-D4 in C-PCM water, in PySCF, 5 runs (5 to 13 atoms): 17 to 195 s each on 4 vCPUs (AMD EPYC).", "vibrations by B3LYP-D4 in C-PCM water, in PySCF, 5 runs (5 to 13 atoms): 15 to 181 s each on 4 vCPUs (AMD EPYC).", "search by a learned potential (OrbMol-v2) plus a model of solvation, 2 runs (5 to 6 atoms): 18 to 72 s each on 4 vCPUs (AMD EPYC).", "def2-TZVPD single points in PySCF, in four functionals in SMD water, and in ωB97M-V also in C-PCM and a vacuum, 10 runs (5 to 25 atoms): 28 to 956 s each on 4 vCPUs (AMD EPYC, Intel Xeon)."]}